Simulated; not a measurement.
{"formula": "RbNdP4O12", "space_group": "P2_1/c", "property": "relaxed structure and formation energy", "method": {"name": "r²SCAN", "program": "our DFT code", "known_error": "On compounds of trivalent lanthanides with 4f in the core in our tests, it missed measured volumes by 1.5% and five formation enthalpies by 0.1 eV per atom on average. Its competing phases and elements may have used any of our builds. Put on one zero, their energies agreed within 0.13 meV per atom in nine of ten, but about one magnetic run in fifty ended in another state."}, "notes": ["A learned potential took the relaxation's first steps, and DFT finished it. No distortion of lower symmetry was looked for, except any that an order of spins or orbitals brings, so the crystal may be unstable against one.", "The hull is built from a list of measured and predicted phases of these elements, in the same method. Most of those were relaxed by a learned potential and then loosely by DFT, which in a few left the potential's cell as it was.", "A label such as P1 counts that element's sites, in the structure's order.", "The formation energy is relative to bcc Rb, double hcp Nd, black P (measured enthalpies usually start from red P or else from white P, which lies higher) and O₂ molecules.", "Nd is calculated as trivalent, with its 4f electrons held in the core, so their moment and levels are left out. Its PAW file is pslibrary's, regenerated with an added f projector that was set by agreement with VASP.", "Holding 4f in the core leaves false steps in formation energy from one lanthanide to the next. In our tests against measurement, and relative to La₂O₃, the sesquioxides in plain r²SCAN are bound too weakly by 0.4 eV for each Pr, 0.25 for Nd and 0.1 for Sm, and too strongly by up to 0.1 for Tb to Er and 0.2 for Tm. Gd's and Lu's, with 4f in the valence, are 0.15 and 0.2 too weak on that scale. The steps are smaller in alloys. The energy above the hull mostly cancels these steps. A frozen 4f shell overstates the lanthanides' contraction. In our r²SCAN tests against measured cells, insulators' volumes were typically 2% too large with Pr or Nd and 1 to 2% too small with Dy to Tm, against 0.5% too large with Y, La or Lu.", "The gap in r²SCAN is usually too narrow, but the 4f levels that are left out, above all Pr's and Tb's, can really lie inside a wide gap, and make the real one narrower still."], "values": {"formation_energy_eV_per_atom": -2.661, "energy_above_hull_meV_per_atom": 0, "band_gap_eV": 6.34, "gap_is_direct": true, "least_direct_gap_eV": 6.34, "density_g_per_cm3": 3.58, "volume_Å3_per_atom": 14.05, "magnetic_order_without_4f_moments": "none", "dimensions_of_bonding": 3, "is_polar": false, "nearest_neighbours_Å": {"P–O": 1.48, "Nd–O": 2.38, "Rb–O": 2.9}, "neighbours": {"Rb": "11 O at 2.90 to 3.59 Å [1 more O at 3.87 Å]", "Nd": "8 O at 2.38 to 2.51 Å [NdO₈ square antiprism]", "P1, P2, P3 and P4": "4 O at 1.48 to 1.61 Å", "O1": "2 P at 1.61 Å (125° apart)", "O2, O3, O9, O10 and O11": "1 P at 1.49 Å, 1 Nd at 2.43 to 2.51 Å and 1 Rb at 2.90 to 3.10 Å", "O4, O6 and O7": "2 P at 1.59 to 1.61 Å (129 to 134° apart) and 1 Rb at 3.23 to 3.47 Å", "O5": "1 P at 1.49 Å, 1 Nd at 2.47 Å and 1 Rb at 3.59 Å", "O8": "1 P at 1.48 Å and 1 Nd at 2.38 Å", "O12": "1 P at 1.49 Å, 1 Nd at 2.46 Å and 2 Rb at 3.32 and 3.41 Å"}, "shortest_distances_of_other_pairs_Å": {"Rb–P": 3.5}, "lowest_mixture_of_other_formulas": [{"formula": "NdP3O9", "space_group": "C222_1", "share_of_atoms": 0.722, "formation_energy_eV_per_atom": -2.713, "structure_is_from": "the Materials Project"}, {"formula": "RbPO3", "space_group": "P2_1/c", "share_of_atoms": 0.278, "formation_energy_eV_per_atom": -2.446, "structure_is_from": "the Materials Project"}], "energy_above_that_mixture_meV_per_atom": -22}, "measured": ["Measured at an unlisted temperature: a = 10.461 Å, b = 9.041 Å, c = 12.888 Å and β = 125.06° (Zhurnal Neorganicheskoi Khimii 23, 2959, 1978; COD 1524839). The relaxed volume is 1.4% larger. In the measured cell, the relaxed fractional coordinates put every atom within 0.04 Å of its measured place.", "Measured: volume 13.86 Å³/atom (diffraction)."], "structure": {"cell": {"a": 10.514, "b": 9.092, "c": 12.941, "beta": 125.17}, "sites": [["Rb", "4e", 0.2426, 0.0715, 0.0433], ["Nd", "4e", 0.3157, 0.7271, 0.8158], ["P", "4e", 0.0242, 0.0263, 0.2742], ["P", "4e", 0.1973, 0.6019, 0.0209], ["P", "4e", 0.3197, 0.1726, 0.3588], ["P", "4e", 0.3836, 0.0959, 0.7395], ["O", "4e", 0.0393, 0.5423, 0.8955], ["O", "4e", 0.0664, 0.5843, 0.7133], ["O", "4e", 0.1327, 0.594, 0.3067], ["O", "4e", 0.1527, 0.3449, 0.8357], ["O", "4e", 0.16, 0.7041, 0.0898], ["O", "4e", 0.2616, 0.0522, 0.5949], ["O", "4e", 0.2732, 0.2068, 0.7514], ["O", "4e", 0.301, 0.6538, 0.9852], ["O", "4e", 0.3637, 0.0355, 0.3238], ["O", "4e", 0.4235, 0.2404, 0.4859], ["O", "4e", 0.4238, 0.534, 0.3231], ["O", "4e", 0.4871, 0.6816, 0.7467]], "relaxed_in": "r²SCAN", "before_relaxation": {"source": "a measured one from the Crystallography Open Database", "space_group": "P2_1/c", "cell": {"a": 10.461, "b": 9.041, "c": 12.888, "beta": 125.06}, "sites": [["Rb", "4e", 0.2387, 0.0708, 0.0423], ["Nd", "4e", 0.3164, 0.7269, 0.8164], ["P", "4e", 0.0241, 0.0268, 0.2746], ["P", "4e", 0.1964, 0.603, 0.0204], ["P", "4e", 0.3192, 0.1733, 0.359], ["P", "4e", 0.3834, 0.0955, 0.7394], ["O", "4e", 0.0392, 0.5416, 0.896], ["O", "4e", 0.0669, 0.5837, 0.7132], ["O", "4e", 0.1331, 0.5941, 0.3056], ["O", "4e", 0.1528, 0.3416, 0.8364], ["O", "4e", 0.1596, 0.7042, 0.0901], ["O", "4e", 0.2621, 0.0505, 0.5976], ["O", "4e", 0.2717, 0.2059, 0.7502], ["O", "4e", 0.3009, 0.6539, 0.9852], ["O", "4e", 0.3632, 0.0346, 0.3247], ["O", "4e", 0.4234, 0.2416, 0.4857], ["O", "4e", 0.4245, 0.5347, 0.3229], ["O", "4e", 0.4877, 0.6811, 0.7471]]}}, "notes_on_the_results": {"notes": ["Through its 8 O, Nd shares corners with 8 P. Through its 4 O, each P shares corners with 2 Nd and 2 P (P–O–P 125 to 134°). That count leaves out Rb.", "Another structure of this formula, a measured one (COD 2106364) in space group C2/c, lies 5 meV per atom above the crystal, which counts as a tie, and has nearly the same volume.", "The relaxed crystal is itself among the listed phases, one from the Materials Project, and the Materials Project or the COD lists a sample in its space group.", "No moments survive from a start with parallel spins.", "The band gap is direct, at Γ. The valence bands are as high at a point near k = (0.13, 0.28, −0.35), to within 0.01 eV. Here k is in the reciprocal axes of the conventional cell."]}, "run_times": {"relaxation_and_ground_state": ["The learned potential PET-OMat, first guess at the structure, which DFT may not use (72 atoms): 17 s on 4 vCPUs (Intel Xeon).", "Our DFT code, r²SCAN single point, 2 runs (72 atoms): 28 s (36 k-points) and 31 s (12 k-points, spin-polarised) on 16 vCPUs (Intel Xeon).", "Our DFT code, r²SCAN relaxation (72 atoms, 12 k-points, 7 steps): 37 s on 16 vCPUs (Intel Xeon).", "Our DFT code, r²SCAN single point with band energies, 2 runs (72 atoms, 12 k-points): 54 s (bands at 20 k-points) and 70 s (bands at 50 k-points) on 16 vCPUs (Intel Xeon).", "Together these used 60 vCPU-minutes."]}}